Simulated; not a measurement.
{"step": "CC(C)NH2* → CCNH2* + C*", "face": "Co(0001)", "about": "Part of a network of reactions for the thermal atomic layer deposition of Co on itself. The slab was cut from the crystal at rev-vdW-DF2's lattice (a = 2.478, c = 4.003 Å), and is 6.0 Å thick, with its lowest 50% of atoms held. It's a magnet in rev-vdW-DF2, with up to 1.7 μB on an atom, and the learned potentials that proposed its structures take no spin. In rev-vdW-DF2's tests of this slab with Cl, CO and an adatom, a finer k-mesh than the energies' moved an energy of adsorption by up to 0.02 eV (1.2%), a wider cell (where the site was the same) by 0.01 eV (0.7%), and more held layers by 0.02 eV (0.9%), where the percentages are of those energies' mean size. r²SCAN+rVV10 makes the clean slab a stronger magnet than rev-vdW-DF2 does (1.80 μB an atom against 1.67), and can stand apart on it: counted from CH₄ and H₂, it puts a C atom 0.67 eV higher, against at most 0.13 on the pure metals without spin.", "method": "Plane-wave PAW DFT in our DFT code. rev-vdW-DF2 made the structures and vibrations, from starts that learned potentials proposed, and r²SCAN+rVV10, optB88-vdW and RPBE are single points on those structures. optB88-vdW is close kin to rev-vdW-DF2, so their agreement shows little, and RPBE has no dispersion, so it binds large fragments too weakly. A star marks what is adsorbed. Each fragment is alone in its cell on a clean face, where a film that grows is crowded and rough. Energies are electronic, with no zero-point energy unless they say so. The slab is Co64, with its lowest 32 atoms held, in a cell of 0.85 nm² by 22.5 Å, with a dipole correction. Its k-mesh is 2×2 shifted for structures and 3×3 shifted for energies, which are extrapolated from a Gaussian smearing of 0.2 eV. Each energy had a search for lower electronic states. rev-vdW-DF2's also tested for a magnet, and the other methods have spin only where it found one. Wavenumbers are with the slab held still, so by the reduced mass the stretch of a bond to one of its atoms is too low, by up to about half where that atom is much the lighter. Reactants and products are each at their lowest found, and apart, from runs that aren't among those timed here. Atoms count as bonded within 1.22 times the sum of their covalent radii plus 0.1 Å, and hollows of different stacking aren't told apart.", "search": "The learned potential PET-MAD began 18 scans and 40 guesses with the bonds half made, and refined the lowest, which it also tried at 24 other places. Another learned potential climbed from 32 copies of the lowest tops. DFT tried 3 of the lowest paths, and a lower one may exist. Moves between sites and conformers are taken to be faster than the step. One calculator jumped between all these structures, which is the likely cause of any warning on its trajectory's energy.", "known_errors": ["Against 15 barriers of small molecules on Ru, Rh, Ir and NiAl, derived from measurements (three are those of functionals that match molecular beams, one of them RPBE), the mean absolute error was 0.41 eV (46% of the mean size) in rev-vdW-DF2, 0.50 (55%) in r²SCAN+rVV10, 0.35 (39%) in optB88-vdW and 0.16 (18%) in RPBE. On average rev-vdW-DF2 put the 7 from the gas 0.56 eV (77%) too low, the 5 splittings on the surface 0.29 eV (31%) too low and the 3 recombinations 0.28 eV (22%) too high. In rev-vdW-DF2, 29 differences between them of over 0.2 eV (0.87 on average) were 58% off, and 86% had the right sign. So rev-vdW-DF2 missed our pass mark (0.2 eV and 25%, with differences under 50% off and 85% right in sign). RPBE met it. Trends between faces are barely tested. No measured case had a halogen, a precursor or a large ligand, or was on Mo or a silicide.", "A random 162 steps were searched again on PET-MAD alone, about three times as hard and from another seed. In rev-vdW-DF2 its top was over 0.1 eV lower (about 14% of a typical barrier) in 24, and that much higher in 11. Only 10 of the lower ones were converged saddles that lead to the products, and those were at most 0.5 eV lower.", "As a test of the program alone, VASP made r²SCAN+rVV10 single points on the same structures for 1099 steps of smaller fragments without spin. Its barriers differed from our DFT code's by a mean 0.004 eV (0.6% of their mean size), and by at most 0.03."], "outcome": "The top is a saddle that was converged on DFT's forces, with a negative curvature along its mode. DFT relaxations from its two sides gave the structures before and after it. Those could stop at 0.05 eV/Å, so either may be a shelf and no true minimum.", "top_above_the_reactants_eV": {"rev-vdW-DF2": 1.12, "r²SCAN+rVV10": 1.24, "optB88-vdW": 1.13, "RPBE": 1.22, "range": "0.12 eV, 10% of their mean size (0.12 eV without RPBE)"}, "reaction_energy_eV": {"rev-vdW-DF2": 0.34, "r²SCAN+rVV10": 0.55, "optB88-vdW": 0.35, "RPBE": 0.52, "range": "0.21 eV, 48% of their mean size (0.21 eV without RPBE)", "signs": "agree"}, "rates": {"about": "By transition-state theory, at kT/h over the highest in free energy of the top and the two sides, with no tunnelling, diffusion or count of equivalent paths. Where two fragments meet, a constant is per site, and is to be multiplied by both coverages. The adsorbate's atoms vibrate harmonically on a rigid slab, with imaginary modes and those under 50 cm⁻¹ raised to that, which understates the entropy of what is loosely bound.", "°C": [200, 300, 400], "forward": {"rev-vdW-DF2_zero_point_change_to_the_top_eV": -0.07, "rev-vdW-DF2_prefactor_over_the_top_at_300_°C_per_s": "1.5e+13", "log10_rate_constant_per_s": {"rev-vdW-DF2": [1.9, 3.9, 5.4], "r²SCAN+rVV10": [0.6, 2.9, 4.5], "optB88-vdW": [1.8, 3.9, 5.3], "RPBE": [0.8, 3.0, 4.6], "range": [1.3, 1.0, 0.9], "range_without_RPBE": [1.3, 1.0, 0.9]}}, "backward": {"rev-vdW-DF2_zero_point_change_to_the_top_eV": 0.0, "rev-vdW-DF2_prefactor_over_the_top_at_300_°C_per_s": "3.5e+12", "log10_rate_constant_per_s": {"rev-vdW-DF2": [4.3, 5.7, 6.7], "r²SCAN+rVV10": [5.2, 6.5, 7.4], "optB88-vdW": [4.3, 5.8, 6.8], "RPBE": [5.0, 6.3, 7.3], "range": [0.9, 0.8, 0.7], "range_without_RPBE": [0.9, 0.8, 0.7]}}}, "in_rev-vdW-DF2": {"apart": {"CC(C)NH2*": "C to 3 Co (×2); C to 1 Co", "C*": "C to 3 Co", "CCNH2*": "C to 3 Co (×2)"}, "along_the_path": {"before": {"eV_against_the_top_on_the_structures_mesh": -1.11, "parting_C2–C3_Å": 1.44, "bonded": "C to 3 Co (×2); C to 1 Co"}, "top": {"eV_against_the_top_on_the_structures_mesh": 0.0, "parting_C2–C3_Å": 1.99, "bonded": "C to 3 Co (×2); C to 1 Co"}, "after": {"eV_against_the_top_on_the_structures_mesh": -0.51, "parting_C2–C3_Å": 3.23, "bonded": "C to 3 Co (×3)"}}, "at_the_top": {"bonds_to_the_slab_Å": {"C1–Co(s)": [1.85, 1.88, 2.03], "C2–Co(s)": [1.94], "C3–Co(s)": [1.78, 1.78, 1.86]}, "own_bonds_Å": {"C1–C2": 1.36, "C2–N4": 1.33, "N4–H5": 1.02, "N4–H6": 1.02}, "bader_charge_e": -0.97, "bader_charges_e": {"C1": -0.47, "C2": 0.4, "C3": -0.62, "N4": -1.13, "H5": 0.42, "H6": 0.42}, "work_function_eV": {"clean": 5.21, "with_it": 3.93}, "d_band_centre_of_the_bonded_atoms_when_clean_eV": -1.39, "moment_of_the_cell_μB": {"clean": 106.89, "with_it": 103.26}, "largest_move_of_a_slab_atom_Å": 0.13, "wavenumbers_cm-1": "364i 91 167 295 317 333 387 435 519 537 565 581 1039 1127 1537 1597 3437 3556", "structure_Å": "C1 0.00 0.00 1.25; C2 0.93 -0.70 1.97; C3 1.41 -2.40 1.07; N4 1.32 -0.80 3.24; H5 2.09 -1.43 3.48; H6 0.79 -0.37 3.98; Co(s) -1.16 -0.85 0.04; Co(s) 1.47 -0.81 0.11; Co(s) 0.17 1.39 0.04; Co(s) 0.10 -3.04 0.05; Co(s) 2.73 -3.01 0.05"}}, "run_times": ["a search for a fragment's poses with the learned potential PET-MAD (70 atoms): 598 s on 16 vCPUs (AMD EPYC).", "a search for a step's saddles with the learned potential PET-MAD (70 atoms): 440 s on 16 vCPUs (AMD EPYC).", "rev-vdW-DF2 search for a saddle and its ends in our DFT code, with the learned potential PET-MAD choosing the steps (70 atoms): 2,307 s on 16 vCPUs (Intel Xeon).", "rev-vdW-DF2 relaxation of a slab in our DFT code (64 atoms): 82 s on 16 vCPUs (Intel Xeon).", "rev-vdW-DF2 single point on a slab in our DFT code, with a search for lower electronic states, 3 runs (64 to 70 atoms): 138 to 384 s each on 16 vCPUs (Intel Xeon).", "r²SCAN+rVV10 single point on a slab in our DFT code, with a search for lower electronic states, 2 runs (64 to 70 atoms): 241 to 371 s each on 16 vCPUs (AMD EPYC, Intel Xeon).", "optB88-vdW single point on a slab in our DFT code, with a search for lower electronic states, 2 runs (64 to 70 atoms): 277 to 635 s each on 16 vCPUs (Intel Xeon).", "RPBE single point on a slab in our DFT code, with a search for lower electronic states, 2 runs (64 to 70 atoms): 124 to 323 s each on 16 vCPUs (AMD EPYC, Intel Xeon).", "searches for saddles and their ends with a learned potential, and not DFT (70 atoms): 20 s on one shared H100.", "rev-vdW-DF2 force constants of an adsorbate by finite differences in our DFT code (70 atoms): 664 s on 16 vCPUs (AMD EPYC)."]}